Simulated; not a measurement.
{"film": "amorphous In–Ga–Zn oxide (In:Ga:Zn = 4:1:1)", "defect": "one added H", "method": "Plane-wave PAW DFT in VASP 6.6.1, with the potentials In_d, Ga_d_GW, Zn, O and H, at 450 eV, in a periodic amorphous cell of about 72 metal atoms, made self-consistent at the one k-point (¼, ¼, ¼). Each run begins with a rough one in PBEsol, which in a charged cell gives a BRMIX warning, as it starts from neutral atoms. Every run is a single point at a structure that r²SCAN relaxed in our DFT code, in a cell that a learned potential had quenched. A defect's structure is a minimum from a search about one site. It needn't be the lowest there, nor its charge the stable one. The cell has one defect for about 100 O, and a uniform background cancels any charge. Its O are matched to the perfect film's by the least movement, which also names any vacant site, and a distance from the defect is from the nearest of that site and its H. r²SCAN and LAK are meta-GGAs, and HSE06 is a screened hybrid. A quadrupole coupling, as NMR sees it, is C_Q = eQV_zz/h, where V_zz is the largest principal value in size of the electric field gradient at the nucleus, with the atoms at rest and no spin. η is that tensor's asymmetry, from 0 to 1, and near 1 the sign of C_Q means little. Q is 2.85783 for ²H, −25.58 for ¹⁷O, 772 for ¹¹⁵In, 107 for ⁷¹Ga and 122 for ⁶⁷Zn, in mb (Pyykkö, Mol. Phys. 116, 1328, 2018), the last good to 8%. The cores are frozen, so their polarisation is left out. The atoms described are any H, any hydroxyl's O, the nearest metal to any H on metal and, where electrons are trapped, the nearby metal or pair of metals whose spheres gain most s electrons in r²SCAN. Beside an H, those must also match the metals that hold the electrons in our DFT code. If that leaves no O or no metal, the most changed one is added, which is that within 4 Å whose 1s level the defect moves most, up or down. In, Ga and Zn count as bonded to O within 2.65, 2.35 and 2.5 Å, and to H within 2.45, 2.2 and 2.25, and H to O within 1.3.", "film's_making": "The film is modelled by 7 cubic, periodic and stoichiometric cells of 174 atoms, with no surface and no hydrogen of their own. A learned potential cooled each from a melt, at 10 K/ps from 1,900 to 700 K, at no pressure. 1 more of this film's cells was dropped for beginning to crystallise. r²SCAN relaxed the cells to zero pressure, though a cube keeps a shear stress of about 1 GPa, and aged them: it put a vacancy (neutral, and +2) or a proton at each O, or a hydride beside each metal atom, relaxed, undid that and relaxed again, and kept any form that was over 0.04 eV lower with no O–O or metal–metal bond. A wider search can still find lower ones. A sputtered or ALD film isn't made so, and its structure may differ.", "known_errors": "Against PySCF's r²SCAN with all electrons in 11 small molecules, the gradients at In, Ga and Zn were on average 10 to 12% too small with the usual potentials, and 2 to 4% with semicore ones, which free the next s and p shells. With either they were about 4% too small at O, and 3% too large at H. In four cells of amorphous InGaZnO₄, semicore potentials raised In's by 10%, Ga's by 9% and Zn's by 4%. No value here is corrected for that. In five defects' cells with the usual potentials, a cutoff of 600 eV or four k-points moved an element's in r²SCAN by under 1% on average. No larger cell was tried, and no second code has repeated a film.", "lab_check": "Against seven measured couplings of Zn, Ga and O in crystalline oxides and hydroxides, r²SCAN's median miss was 20%, which misses our bar of 15%, LAK's 20% and HSE06's 18%. r²SCAN's were 20 to 26% too small at three Ga, 43% at the one Zn, and up to 17% too large at three O. With semicore potentials, which we tried afterwards, its median miss was 18%. We found none at In or H, or in a film.", "series": "Quadrupole couplings: added H atoms in amorphous In–Ga–Zn oxide (In:Ga:Zn = 4:1:1)", "cell": {"name": "cell 6, site 173", "atoms_with_no_defect": "In48 Ga12 Zn12 O102", "side_Å": 13.17, "film's_density_g/cm³": 6.37}, "charge": "+1", "hydrogen_is": "a hydroxyl", "atoms_within_4_Å_of_the_defect_or_described_below,_by_their_numbers_in_this_cell,_xyz_in_Å": "H 174: 0.00 0.00 0.00; O 104: 0.42 0.15 0.86; O 79: -0.57 -0.15 -2.12; Zn 70: -0.73 1.91 1.31; Zn 64: 0.04 -1.52 1.99; In 35: 2.50 0.54 0.08; Ga 59: 0.02 -1.88 -1.77; O 90: 1.74 -1.68 -0.98; O 173: -2.20 1.49 0.01; Ga 51: -1.97 0.99 -1.80; O 130: 1.71 1.95 -1.22; O 126: -1.91 -1.61 1.71; O 167: -0.79 -2.99 -0.63; In 29: -3.26 0.11 1.31; O 166: -1.97 1.21 2.77; O 127: 2.65 1.91 1.68; O 114: -1.31 2.69 -2.16; O 73: 0.89 -3.27 1.70; O 97: -3.65 -1.17 -0.31; O 142: 0.14 -0.84 3.83", "about_this_form": ["A wider search in r²SCAN has since found a lower form at this site and charge."], "nuclei": [{"nucleus": "²H of atom 174", "is": "a hydroxyl's H", "neighbours_(and_how_many_O_each_metal_has)": "nearest O at 0.973 and 2.21 Å; its O has Zn at 2.06 Å (4 O), Zn at 2.15 Å (4 O), In at 2.25 Å (6 O)", "C_Q_MHz": {"r²SCAN": 0.279, "LAK": 0.279, "HSE06": 0.281}, "η": {"r²SCAN": 0.02, "LAK": 0.02, "HSE06": 0.02}}, {"nucleus": "¹⁷O of atom 104", "is": "a hydroxyl's O", "neighbours_(and_how_many_O_each_metal_has)": "Zn at 2.06 Å (4 O), Zn at 2.15 Å (4 O), In at 2.25 Å (6 O); H at 0.973 Å", "from_the_defect_Å": 0.97, "in_the_perfect_film": "Zn at 1.90 Å (4 O), Zn at 1.94 Å (4 O), In at 2.07 Å (5 O)", "moved_from_there_Å": 0.17, "in_the_perfect_film_in_r²SCAN": {"C_Q_MHz": 5.11, "η": 0.2}, "C_Q_MHz": {"r²SCAN": -5.63, "LAK": -5.99, "HSE06": -5.62}, "η": {"r²SCAN": 0.1, "LAK": 0.11, "HSE06": 0.08}}, {"nucleus": "⁶⁷Zn of atom 70", "is": "the most changed metal within 4 Å", "neighbours": "O at 1.87, 2.00, 2.04 and 2.15 Å; nearest metal In at 3.11 Å", "from_the_defect_Å": 2.43, "in_the_perfect_film": "O at 1.91, 1.94, 2.08 and 2.10 Å; nearest metal In at 3.11 Å", "moved_from_there_Å": 0.21, "in_the_perfect_film_in_r²SCAN": {"C_Q_MHz": 23.8, "η": 0.95}, "C_Q_MHz": {"r²SCAN": -28.6, "LAK": -28.8, "HSE06": -30.2}, "η": {"r²SCAN": 0.37, "LAK": 0.36, "HSE06": 0.34}}], "other_atoms_within_4_Å": {"columns": "the atom (and its neighbours), its distance from the defect in Å, C_Q in MHz in the perfect film in r²SCAN, the same here in r²SCAN, LAK and HSE06, and η here in r²SCAN", "rows": ["O 79 (InGa2) 2.21 5.87 5.47 5.16 5.64 0.75", "Zn 64 (4 O) 2.51 -14.6 10.6 10.9 11.0 0.86", "In 35 (6 O, was 5 O) 2.56 -173 -300 -299 -315 0.80", "Ga 59 (4 O) 2.58 -19.3 18.1 18.1 18.8 0.95", "O 90 (In3Ga) 2.61 -3.16 -3.26 -3.15 -3.34 0.08", "O 173 (In2GaZn) 2.66 2.46 2.57 2.34 2.74 0.60", "Ga 51 (4 O) 2.85 -11.8 11.3 11.4 11.7 0.93", "O 130 (In2Ga) 2.86 4.84 4.35 4.08 4.50 0.72", "O 126 (In2GaZn) 3.03 -1.84 1.91 1.83 1.95 0.81", "O 167 (In2Ga) 3.16 5.28 5.13 4.80 5.36 0.54", "In 29 (6 O) 3.52 -121 -101 -101 -107 0.27", "O 166 (InGaZn2) 3.61 -3.22 -2.88 -2.75 -3.00 0.87", "O 127 (In3) 3.68 5.65 5.94 5.47 6.29 0.16", "O 114 (In2Ga) 3.69 5.56 5.69 5.29 5.94 0.40", "O 73 (In3Zn) 3.79 2.87 3.06 2.80 3.19 0.60", "O 97 (In3) 3.85 4.90 5.00 4.55 5.33 0.25", "O 142 (InGaZn) 3.92 4.24 5.22 4.85 5.42 0.21"]}, "run_times": ["r²SCAN ground state, with core levels and field gradients, in VASP, 2 runs (174 to 175 atoms): 760 to 996 s each on 16 vCPUs (AMD EPYC, Intel Xeon).", "LAK ground state, with core levels and field gradients, in VASP (175 atoms): 663 s on 16 vCPUs (AMD EPYC).", "HSE06 ground state, with core levels and field gradients, in VASP (175 atoms): 2,664 s on 16 vCPUs (Intel Xeon)."]}